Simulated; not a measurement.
{"series": "Guests between the atoms in TeO2 (P4_12_12)", "what_changes": "the guest", "about": "These values are gathered from the members' own records, and the series may have further members that aren't given here. A pair of members is compared in the methods that have both. The methods disagree on it if two put it in opposite orders, each by more than any stated margin, and it's otherwise too close to tell if one is within that margin. Signs are counted likewise. A percentage is null where the mean size is within the margin. Agreement between methods doesn't show that they're right.", "quantities": [{"quantity": "the donor level, at which it stops being positive, in eV below the conduction-band bottom", "methods_and_checks": ["Each member is one guest atom in a supercell at one k-point, corrected for the cell's size, and usually by a larger cell in r²SCAN, which in narrow gaps has four. With VASP its structures were searched for in PBEsol and relaxed in r²SCAN, with rVV10 where that is named. The hybrids HSE06 and DD-RSH-CAM, in our DFT code, start mainly from those and from each other's, and r²SCAN's levels are set against HSE06's band edges, so the three aren't independent. Spin–orbit coupling is left out. Where an element has several sites, members may be on different ones. A value that isn't settled is left out, and the members' own records have further doubts. On 104 measured levels r²SCAN was 14% of the gap off on average, which passed our mark. It missed on 3d metals on a site and in Ge. On 105 measured levels HSE06 was 13% of the gap off on average, which passed our mark. It missed on 3d metals on a site, on interstitials and in Ge. On 98 measured levels DD-RSH-CAM was 16% of the gap off on average, which passed our mark. It missed on 3d metals on a site, on interstitials, in Ge, on single acceptors, on interstitial hydrogen and on 3d metals. The tests of the method as it's run here weren't blind: the calculation, and our rules for which values count, were refined after results on those cases had been seen, though nothing was fitted to them. In earlier blind tests against measurement, all three passed our mark on hydrogen and missed it on single donors, and r²SCAN passed it on 3d metals and missed it on single acceptors. A level in the gap is never negative, so the tally of signs says nothing here."], "members": [{"member": "H", "note": "It is (+1/−1) in each method. It was also given starting structures that our other runs suggested, which other members may have lacked.", "r²SCAN": 1.16, "HSE06": 1.26, "DD-RSH-CAM": 1.59}, {"member": "Li", "note": "None is counted, though there may be one, in each method."}, {"member": "N", "note": "It is (+3/0) in each method.", "r²SCAN": 2.47, "HSE06": 2.53, "DD-RSH-CAM": 2.92}, {"member": "F", "note": "It is (+1/−1) in each method.", "r²SCAN": 2.7, "HSE06": 2.81, "DD-RSH-CAM": 3.11}, {"member": "Na", "note": "None is counted, though there may be one, in each method."}, {"member": "Al", "note": "None is counted, though there may be one, in r²SCAN. It isn't settled in HSE06 and DD-RSH-CAM."}, {"member": "Cl", "note": "It is (+1/−1) in each method.", "r²SCAN": 2.68, "HSE06": 2.78, "DD-RSH-CAM": 3.23}, {"member": "Ni", "note": "It is (+2/0) in HSE06 and DD-RSH-CAM.", "r²SCAN": 1.7, "HSE06": 1.81, "DD-RSH-CAM": 2.07}, {"member": "Cu", "note": "It is (+1/−1) in each method.", "r²SCAN": 1.25, "HSE06": 1.34, "DD-RSH-CAM": 1.61}, {"member": "Zn", "note": "It is (+2/0) in each method.", "r²SCAN": 1.55, "HSE06": 1.64, "DD-RSH-CAM": 1.95}, {"member": "Pd", "note": "It was also given starting structures that our other runs suggested, which other members may have lacked.", "r²SCAN": 2.0, "HSE06": 2.02, "DD-RSH-CAM": 2.11}, {"member": "Ag", "note": "It is (+1/−1) in each method.", "r²SCAN": 1.46, "HSE06": 1.57, "DD-RSH-CAM": 1.83}, {"member": "Au", "note": "It is (+1/−1) in r²SCAN. It isn't settled in HSE06 and DD-RSH-CAM.", "r²SCAN": 1.67}], "agreement": {"margin": 0.05, "all methods": {"on_each_member's_sign": {"agree": 9, "disagree": 0}, "on_each_pair's_order": {"agree": 33, "disagree": 0, "too_close_to_tell": 3}}, "HSE06 against r²SCAN": {"on_each_member's_sign": {"agree": 9, "disagree": 0}, "on_each_pair's_order": {"agree": 35, "disagree": 0, "too_close_to_tell": 1}, "mean_difference": 0.0878, "mean_absolute_difference_as_percent_of_the_mean_size": 4.7, "mean_absolute_difference_in_changes_between_members_as_percent_of_their_mean_size": 4.3}, "DD-RSH-CAM against r²SCAN": {"on_each_member's_sign": {"agree": 9, "disagree": 0}, "on_each_pair's_order": {"agree": 33, "disagree": 0, "too_close_to_tell": 3}, "mean_difference": 0.383, "mean_absolute_difference_as_percent_of_the_mean_size": 20.3, "mean_absolute_difference_in_changes_between_members_as_percent_of_their_mean_size": 17.0}}}, {"quantity": "the acceptor level, at which it turns negative, in eV above the valence-band top", "methods_and_checks": ["Each member is one guest atom in a supercell at one k-point, corrected for the cell's size, and usually by a larger cell in r²SCAN, which in narrow gaps has four. With VASP its structures were searched for in PBEsol and relaxed in r²SCAN, with rVV10 where that is named. The hybrids HSE06 and DD-RSH-CAM, in our DFT code, start mainly from those and from each other's, and r²SCAN's levels are set against HSE06's band edges, so the three aren't independent. Spin–orbit coupling is left out. Where an element has several sites, members may be on different ones. A value that isn't settled is left out, and the members' own records have further doubts. On 104 measured levels r²SCAN was 14% of the gap off on average, which passed our mark. It missed on 3d metals on a site and in Ge. On 105 measured levels HSE06 was 13% of the gap off on average, which passed our mark. It missed on 3d metals on a site, on interstitials and in Ge. On 98 measured levels DD-RSH-CAM was 16% of the gap off on average, which passed our mark. It missed on 3d metals on a site, on interstitials, in Ge, on single acceptors, on interstitial hydrogen and on 3d metals. The tests of the method as it's run here weren't blind: the calculation, and our rules for which values count, were refined after results on those cases had been seen, though nothing was fitted to them. In earlier blind tests against measurement, all three passed our mark on hydrogen and missed it on single donors, and r²SCAN passed it on 3d metals and missed it on single acceptors. A level in the gap is never negative, so the tally of signs says nothing here."], "members": [{"member": "H", "note": "It is (+1/−1) in each method. It was also given starting structures that our other runs suggested, which other members may have lacked.", "r²SCAN": 3.0, "HSE06": 2.94, "DD-RSH-CAM": 3.38}, {"member": "Li", "note": "None is counted, though there may be one, in each method."}, {"member": "F", "note": "It is (+1/−1) in each method.", "r²SCAN": 1.46, "HSE06": 1.39, "DD-RSH-CAM": 1.86}, {"member": "Na", "note": "None is counted, though there may be one, in each method."}, {"member": "Al", "note": "None is counted, though there may be one, in r²SCAN. It isn't settled in HSE06 and DD-RSH-CAM."}, {"member": "Cl", "note": "It is (+1/−1) in each method.", "r²SCAN": 1.49, "HSE06": 1.41, "DD-RSH-CAM": 1.74}, {"member": "Cu", "note": "It is (+1/−1) in each method.", "r²SCAN": 2.92, "HSE06": 2.85, "DD-RSH-CAM": 3.36}, {"member": "Zn", "note": "It is (0/−2) in each method.", "r²SCAN": 3.03, "HSE06": 2.96, "DD-RSH-CAM": 3.43}, {"member": "Pd", "note": "It is (0/−2) in each method. It was also given starting structures that our other runs suggested, which other members may have lacked.", "r²SCAN": 3.31, "HSE06": 3.2, "DD-RSH-CAM": 3.57}, {"member": "Ag", "note": "It is (+1/−1) in each method.", "r²SCAN": 2.71, "HSE06": 2.63, "DD-RSH-CAM": 3.14}, {"member": "Au", "note": "It is (+1/−1) in r²SCAN. It isn't settled in HSE06 and DD-RSH-CAM.", "r²SCAN": 2.5}], "agreement": {"margin": 0.05, "all methods": {"on_each_member's_sign": {"agree": 7, "disagree": 0}, "on_each_pair's_order": {"agree": 18, "disagree": 0, "too_close_to_tell": 3}}, "HSE06 against r²SCAN": {"on_each_member's_sign": {"agree": 7, "disagree": 0}, "on_each_pair's_order": {"agree": 19, "disagree": 0, "too_close_to_tell": 2}, "mean_difference": -0.0771, "mean_absolute_difference_as_percent_of_the_mean_size": 3.0, "mean_absolute_difference_in_changes_between_members_as_percent_of_their_mean_size": 2.0}, "DD-RSH-CAM against r²SCAN": {"on_each_member's_sign": {"agree": 7, "disagree": 0}, "on_each_pair's_order": {"agree": 18, "disagree": 0, "too_close_to_tell": 3}, "mean_difference": 0.366, "mean_absolute_difference_as_percent_of_the_mean_size": 14.3, "mean_absolute_difference_in_changes_between_members_as_percent_of_their_mean_size": 10.4}}}, {"quantity": "formation energy from the elements at 0 K, with the Fermi level in mid-gap, in eV", "methods_and_checks": ["The guest comes from its element at 0 K, and any atom that it replaces returns to its own, so no compound limits their chemical potentials. The Fermi level is in the middle of HSE06's gap, and each method has its own lowest charge there. The elements have r²SCAN's structures and magnetic orders in each method, but for weak moments and moves worth under 0.05 eV, and any change that r²SCAN found in a larger supercell is added in each. Unless it's noted otherwise, the r²SCAN and rev-vdW-DF2 values are VASP's, shifted by our DFT code's difference from it on single points in r²SCAN. The HSE06 value comes from the same code and supercells as its levels, with no dispersion forces. The rev-vdW-DF2 value comes from single points in VASP on r²SCAN's structures and spins, at each charge within 0.5 eV of the lowest in r²SCAN. HSE06's and rev-vdW-DF2's formation energies haven't been checked against measurements."], "members": [{"member": "H", "note": "It was also given starting structures that our other runs suggested, which other members may have lacked.", "r²SCAN": -0.26, "HSE06": -0.21, "rev-vdW-DF2": -0.27}, {"member": "Li", "r²SCAN": -2.09, "HSE06": -1.92, "rev-vdW-DF2": -2.04}, {"member": "F", "r²SCAN": -1.34, "HSE06": -1.22, "rev-vdW-DF2": -1.34}, {"member": "Na", "r²SCAN": -1.01, "HSE06": -0.69, "rev-vdW-DF2": -0.78}, {"member": "Al", "r²SCAN": -2.81, "rev-vdW-DF2": -2.71}, {"member": "Cl", "r²SCAN": 1.93, "HSE06": 2.02, "rev-vdW-DF2": 1.68}, {"member": "Ni", "note": "The charge in mid-gap is +2 in r²SCAN, +1 in rev-vdW-DF2.", "r²SCAN": 0.94, "rev-vdW-DF2": 1.42}, {"member": "Cu", "r²SCAN": 1.24, "HSE06": 1.26, "rev-vdW-DF2": 1.21}, {"member": "Zn", "r²SCAN": -0.08, "HSE06": 0.21, "rev-vdW-DF2": 0.07}, {"member": "Pd", "note": "The charge in mid-gap is +1 in r²SCAN, +1 in HSE06, 0 in rev-vdW-DF2. HSE06's value rests on elemental Pd, and a hybrid is poorly suited to a metal with partly filled d bands. It was also given starting structures that our other runs suggested, which other members may have lacked.", "r²SCAN": 2.4, "HSE06": 2.31, "rev-vdW-DF2": 2.34}, {"member": "Ag", "r²SCAN": 2.01, "HSE06": 2.24, "rev-vdW-DF2": 2.06}, {"member": "Au", "r²SCAN": 2.96, "rev-vdW-DF2": 2.84}], "agreement": {"margin": 0.1, "all methods": {"on_each_member's_sign": {"agree": 11, "disagree": 0, "too_close_to_tell": 1}, "on_each_pair's_order": {"agree": 63, "disagree": 1, "too_close_to_tell": 2}}, "rev-vdW-DF2 against r²SCAN": {"on_each_member's_sign": {"agree": 11, "disagree": 0, "too_close_to_tell": 1}, "on_each_pair's_order": {"agree": 64, "disagree": 1, "too_close_to_tell": 1}, "mean_difference": 0.0492, "mean_absolute_difference_as_percent_of_the_mean_size": 8.0, "mean_absolute_difference_in_changes_between_members_as_percent_of_their_mean_size": 9.2}, "HSE06 against r²SCAN": {"on_each_member's_sign": {"agree": 8, "disagree": 0, "too_close_to_tell": 1}, "on_each_pair's_order": {"agree": 34, "disagree": 0, "too_close_to_tell": 2}, "mean_difference": 0.133, "mean_absolute_difference_as_percent_of_the_mean_size": 11.2, "mean_absolute_difference_in_changes_between_members_as_percent_of_their_mean_size": 8.2}}}, {"quantity": "its charge with the Fermi level in mid-gap", "methods_and_checks": ["Each member is one guest atom in a supercell at one k-point, corrected for the cell's size, and usually by a larger cell in r²SCAN, which in narrow gaps has four. With VASP its structures were searched for in PBEsol and relaxed in r²SCAN, with rVV10 where that is named. The hybrids HSE06 and DD-RSH-CAM, in our DFT code, start mainly from those and from each other's, and r²SCAN's levels are set against HSE06's band edges, so the three aren't independent. Spin–orbit coupling is left out. Where an element has several sites, members may be on different ones. A value that isn't settled is left out, and the members' own records have further doubts. On 104 measured levels r²SCAN was 14% of the gap off on average, which passed our mark. It missed on 3d metals on a site and in Ge. On 105 measured levels HSE06 was 13% of the gap off on average, which passed our mark. It missed on 3d metals on a site, on interstitials and in Ge. On 98 measured levels DD-RSH-CAM was 16% of the gap off on average, which passed our mark. It missed on 3d metals on a site, on interstitials, in Ge, on single acceptors, on interstitial hydrogen and on 3d metals. The tests of the method as it's run here weren't blind: the calculation, and our rules for which values count, were refined after results on those cases had been seen, though nothing was fitted to them. In earlier blind tests against measurement, all three passed our mark on hydrogen and missed it on single donors, and r²SCAN passed it on 3d metals and missed it on single acceptors. In the tallies, a charge of 0 or two equal charges count as too close to tell."], "members": [{"member": "H", "note": "It was also given starting structures that our other runs suggested, which other members may have lacked.", "r²SCAN": 1.0, "HSE06": 1.0, "DD-RSH-CAM": 1.0}, {"member": "Li", "r²SCAN": 1.0, "HSE06": 1.0, "DD-RSH-CAM": 1.0}, {"member": "F", "r²SCAN": -1.0, "HSE06": -1.0, "DD-RSH-CAM": -1.0}, {"member": "Na", "r²SCAN": 1.0, "HSE06": 1.0, "DD-RSH-CAM": 1.0}, {"member": "Al", "r²SCAN": 3.0}, {"member": "Cl", "r²SCAN": -1.0, "HSE06": -1.0, "DD-RSH-CAM": -1.0}, {"member": "Ni", "r²SCAN": 2.0}, {"member": "Cu", "r²SCAN": 1.0, "HSE06": 1.0, "DD-RSH-CAM": 2.0}, {"member": "Zn", "r²SCAN": 2.0, "HSE06": 2.0, "DD-RSH-CAM": 2.0}, {"member": "Pd", "note": "It was also given starting structures that our other runs suggested, which other members may have lacked.", "r²SCAN": 1.0, "HSE06": 1.0, "DD-RSH-CAM": 1.0}, {"member": "Ag", "r²SCAN": 1.0, "HSE06": 1.0, "DD-RSH-CAM": 1.0}, {"member": "Au", "r²SCAN": 1.0}], "agreement": {"all methods": {"on_each_member's_sign": {"agree": 9, "disagree": 0}, "on_each_pair's_order": {"agree": 19, "disagree": 0, "too_close_to_tell": 17}}, "HSE06 against r²SCAN": {"on_each_member's_sign": {"agree": 9, "disagree": 0}, "on_each_pair's_order": {"agree": 20, "disagree": 0, "too_close_to_tell": 16}, "mean_difference": 0.0, "mean_absolute_difference_as_percent_of_the_mean_size": 0.0, "mean_absolute_difference_in_changes_between_members_as_percent_of_their_mean_size": 0.0}, "DD-RSH-CAM against r²SCAN": {"on_each_member's_sign": {"agree": 9, "disagree": 0}, "on_each_pair's_order": {"agree": 19, "disagree": 0, "too_close_to_tell": 17}, "mean_difference": 0.111, "mean_absolute_difference_as_percent_of_the_mean_size": 10.0, "mean_absolute_difference_in_changes_between_members_as_percent_of_their_mean_size": 22.2}}}, {"quantity": "the distance from the guest to its nearest atom at that charge, in Å", "methods_and_checks": ["It is VASP's, in the first supercell, after a search in PBEsol, and wasn't checked against measurement. Each functional relaxes from the last one's structure, and stops once it's predicted to gain under 8 meV more (16 in r²SCAN, after its first step), so distances may be a few hundredths of an Å off its own minimum, or still the last one's."], "members": [{"member": "H", "note": "It was also given starting structures that our other runs suggested, which other members may have lacked.", "r²SCAN": 0.97}, {"member": "Li", "r²SCAN": 1.85}, {"member": "F", "r²SCAN": 2.25}, {"member": "Na", "r²SCAN": 2.11}, {"member": "Al", "r²SCAN": 1.74}, {"member": "Cl", "r²SCAN": 2.54}, {"member": "Ni", "r²SCAN": 1.92}, {"member": "Cu", "r²SCAN": 2.03}, {"member": "Zn", "r²SCAN": 1.95}, {"member": "Pd", "note": "It was also given starting structures that our other runs suggested, which other members may have lacked.", "r²SCAN": 2.06}, {"member": "Ag", "r²SCAN": 2.26}, {"member": "Au", "r²SCAN": 1.99}]}]}